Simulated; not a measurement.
{"formula": "SrLaIn2", "space_group": "Pmmm", "property": "orbital make-up of the electronic states", "method": {"name": "r²SCAN, with Löwdin's projections of the states", "program": "our DFT code", "known_error": "In our tests on 61 crystals, our DFT code and VASP agreed within 0.05 eV on a centre and 1 point on a share nine times in ten, but another choice of orbitals often changes a share by 10 to 60% of itself, and typically moves a centre by 0.1 eV, or by 0.3 for an early metal's d and 0.7 for a metal's p."}, "notes": ["Our DFT code projects the states on free atoms' orbitals, made orthogonal by Löwdin's method, and our own script averages over energy, so counts and shares are approximate.", "A shell's centre is the mean energy of the middle 80% of its filled states, over all its element's atoms, and its marks are the means around their 10% and 90% points. Its count includes its share of the bonds, so a formally empty shell has one too.", "Energies are from the Fermi level, and states are counted down to −12 eV, or −17 for La 5d, In 5s and In 5p. A shell may have gaps between its marks, so its centre is a mean and needn't be a level. Weight in a distant band can pull a mark far out, and the centre too.", "Densities of states are of both spins, and are converged to about 5%, except beside narrow peaks and in dips. Those at the Fermi level are averaged over about 0.1 eV, so beside a steep edge they take in its tail.", "The rest of the states lies in shells that aren't named, such as most elements' outer s, or in no orbital, as between the atoms. Most metals' empty p shells aren't projected on, so their neighbours' counts and shares take in part of that weight.", "The empty d shell of Sr is projected on for the shares, and not for the counts.", "The d shells of Sr and La are wide enough to take in part of the neighbours' states, so their weight in the filled states and at the Fermi level can be too high.", "The f shell of La is empty in the free atom, so its count is mixed in from other states, and its weight in the filled states and at the Fermi level depends much on the projection.", "These states are calculated without spin–orbit coupling, which would split In 5p."], "caution": "The crystal's structure or ground state is in some doubt; see the notes after the results.", "values": {"filled_shells": {"La 5d": {"electrons_per_atom": 2.2, "centre_eV": -1.75, "lower_mark_eV": -5.2, "upper_mark_eV": -0.3}, "La 4f": {"electrons_per_atom": 0.1, "centre_eV": -0.92, "lower_mark_eV": -3.2, "upper_mark_eV": -0.2}, "In 5s": {"electrons_per_atom": 1.3, "centre_eV": -5.15, "lower_mark_eV": -6.3, "upper_mark_eV": -2.8}, "In 5p": {"electrons_per_atom": 2.3, "centre_eV": -1.31, "lower_mark_eV": -3.8, "upper_mark_eV": -0.3}}, "states_at_the_fermi_level_per_eV_per_atom": 0.47, "mean_states_per_eV_per_atom_in_ranges_from_the_fermi_level": {"−1.5 to 0 eV": 0.81, "−0.3 to 0 eV": 0.6, "0 to 0.3 eV": 0.41, "0 to 1.5 eV": 0.74}, "shares_at_the_fermi_level_percent": {"In 5p": 41, "La 5d": 34, "Sr 4d": 14, "La 4f": 4, "In 5s": 4, "the rest": 4}, "states_at_the_fermi_level_per_eV_per_atom_of_its_element": {"Sr 4d": 0.25, "La 5d": 0.64, "La 4f": 0.075, "In 5s": 0.034, "In 5p": 0.38}}, "structure": {"cell": {"a": 3.69, "b": 4.668, "c": 7.425}, "sites": [["Sr", "1a", 0, 0, 0], ["La", "1c", 0, 0, 0.5], ["In", "2t", 0.5, 0.5, 0.2723]], "relaxed_in": "r²SCAN", "starting_structure": "a calculated one from the Alexandria database"}, "ground_state": {"method": "r²SCAN", "program": "our DFT code", "energy_above_hull_meV_per_atom": 43, "magnetic_order": "none"}, "notes_on_the_results": {"notes": ["Within 1.5 eV of the Fermi level the density of states, per eV and atom and averaged over about 0.1 eV, is highest (1.10) at +0.95 eV. Within 1.5 eV of the Fermi level it is lowest (0.39) at +0.15 eV.", "The remaining notes are on the crystal's structure and ground state.", "Started from a learned potential's guess instead, DFT relaxes the crystal into another form, with space group P4/mmm and 32.15 Å³ per atom, which is 15 meV per atom lower.", "Another structure of this formula, one built by analogy with a form of SrLaGa₂, in space group P2_1/m, lies 36 meV per atom below the crystal."]}, "run_times": {"this_property": ["Our DFT code, r²SCAN single point with density of states, 2 runs (4 atoms, 400 k-points, 2,268-point k-mesh for the density of states): 68 to 69 s each on 4 vCPUs (Intel Xeon).", "Of these, the runs added for the analysis of the shells (methods run: r²SCAN) used 4.5 vCPU-minutes.", "Of these, the runs added for the analysis of the Fermi level (methods run: r²SCAN) used 4.6 vCPU-minutes.", "A calculation may also rest on runs that weren't added for it."]}}